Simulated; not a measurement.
{"formula": "RhPdP", "space_group": "F-43m", "property": "orbital make-up of the electronic states", "method": {"name": "r²SCAN, with Löwdin's projections of the states", "program": "our DFT code", "known_error": "In our tests on 61 crystals, our DFT code and VASP agreed within 0.05 eV on a centre and 1 point on a share nine times in ten, but another choice of orbitals often changes a share by 10 to 60% of itself, and typically moves a centre by 0.1 eV, or by 0.3 for an early metal's d and 0.7 for a metal's p."}, "notes": ["Our DFT code projects the states on free atoms' orbitals, made orthogonal by Löwdin's method, and our own script averages over energy, so counts and shares are approximate.", "A shell's centre is the mean energy of the middle 80% of its filled states, over all its element's atoms, and its marks are the means around their 10% and 90% points. Its count includes its share of the bonds, so a formally empty shell has one too.", "Energies are from the Fermi level, and states are counted down to −12 eV, or −17 for P 3p. A shell may have gaps between its marks, so its centre is a mean and needn't be a level. Weight in a distant band can pull a mark far out, and the centre too.", "Densities of states are of both spins, and are converged to about 5%, except beside narrow peaks and in dips. Those at the Fermi level are averaged over about 0.1 eV, so beside a steep edge they take in its tail.", "The rest of the states lies in shells that aren't named, such as most elements' outer s, or in no orbital, as between the atoms. Most metals' empty p shells aren't projected on, so their neighbours' counts and shares take in part of that weight."], "caution": "The crystal's structure or ground state is in some doubt; see the notes after the results.", "values": {"filled_shells": {"Rh 4d": {"electrons_per_atom": 8.3, "centre_eV": -3.39, "lower_mark_eV": -6.3, "upper_mark_eV": -1.5}, "Pd 4d": {"electrons_per_atom": 9.0, "centre_eV": -4.43, "lower_mark_eV": -6.8, "upper_mark_eV": -2.3}, "P 3p": {"electrons_per_atom": 3.4, "centre_eV": -6.13, "lower_mark_eV": -7.6, "upper_mark_eV": -2.2}}, "states_at_the_fermi_level_per_eV_per_atom": 0.54, "mean_states_per_eV_per_atom_in_ranges_from_the_fermi_level": {"−1.5 to 0 eV": 0.33, "−0.3 to 0 eV": 0.37, "0 to 0.3 eV": 0.73, "0 to 1.5 eV": 0.59}, "shares_at_the_fermi_level_percent": {"Rh 4d": 39, "P 3p": 26, "Pd 4d": 24, "the rest": 11}, "states_at_the_fermi_level_per_eV_per_atom_of_its_element": {"Rh 4d": 0.63, "Pd 4d": 0.38, "P 3p": 0.42}}, "structure": {"cell": {"a": 5.586}, "sites": [["Rh", "4a", 0, 0, 0], ["Pd", "4b", 0.5, 0.5, 0.5], ["P", "4c", 0.25, 0.25, 0.25]], "relaxed_in": "r²SCAN", "starting_structure": "a calculated one from the Alexandria database"}, "ground_state": {"method": "r²SCAN", "program": "our DFT code", "energy_above_hull_meV_per_atom": 74, "magnetic_order": "none"}, "notes_on_the_results": {"notes": ["Within 1.5 eV of the Fermi level the density of states, per eV and atom and averaged over about 0.1 eV, is highest (0.76) at +0.25 eV. Within 1.5 eV of the Fermi level it is lowest (0.18) at −0.55 eV.", "The remaining notes are on the crystal's structure and ground state.", "The crystal lies 74 meV per atom above another structure of this formula, one built by analogy with a form of NbRhP, in space group Pnma."]}, "run_times": {"this_property": ["Our DFT code, r²SCAN single point with density of states (3 atoms, 11×11×11 k-mesh, 20×20×20 k-mesh for the density of states): 20 s on 4 vCPUs (Intel Xeon)."]}}